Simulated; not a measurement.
{"formula": "Ba3Mg3Zn8", "space_group": "Immm", "property": "optical response and colour of a metal", "method": {"name": "r²SCAN", "program": "dft", "known_error": "In our tests on 21 metals, its reflectance near 633 nm missed the measured one by 4 percentage points in the median, but by 19 to 28 in copper, TiN and AuAl₂, and in an earlier test by 38 in VN."}, "notes": ["The spectrum is that of independent particles, without local fields or spin–orbit coupling. The free electrons' damping isn't calculated, but taken as 0.1 eV. The transitions between bands are smeared by 0.1 eV, and their lifetimes, which would smooth peaks and dips, are left out.", "A reflectance is a flat surface's at normal incidence, and the colour is that of its mirror reflection in daylight. They and ε are means over polarisations. The film is free-standing and has that mean ε, and the sunlight is AM1.5G. The sphere is far smaller than the wavelength, and a value for a range is a mean over photon energy.", "The lowest plasmon is taken as the first energy at which ε₁ rises through zero with an ε₂ under 2, or under 5 if that zero is sharp. The strongest peak of energy loss can lie far higher. Over 8 eV ε₁ often grazes zero, so the plasmon can be many eV wide, and another zero could have counted. Its energy hasn't been tested against measurement."], "caution": "The crystal's structure or ground state is in some doubt; see the notes after the results.", "structure": {"cell": {"a": 4.803, "b": 9.537, "c": 14.539}, "sites": [["Ba", "2a", 0, 0, 0], ["Ba", "4i", 0, 0, 0.2965], ["Mg", "2d", 0.5, 0, 0.5], ["Mg", "4h", 0, 0.1975, 0.5], ["Zn", "8l", 0, 0.2776, 0.1421], ["Zn", "8l", 0, 0.3558, 0.3331]], "relaxed_in": "r²SCAN", "starting_structure": "a calculated one from the Alexandria database"}, "values": {"unscreened_plasma_energy_of_free_electrons_eV": 3.09, "least_unscreened_plasma_energy_over_polarisations_eV": 2.58, "polarisation_of_plasmon_and_onset": "along a", "lowest_plasmon_eV": 10.55, "interband_onset_eV": null, "reflectance_percent": {"450 nm": 57, "550 nm": 68, "633 nm": 69, "650 nm": 69}, "permittivity_at_633_nm": {"ε1": -14, "ε2": 18}, "interband_ε2": {"0.5 eV": 108, "0.75 eV": 69, "1 eV": 41, "1.25 eV": 37, "1.5 eV": 28, "2 eV": 17, "3 eV": 9.5, "5 eV": 3.2}, "plasmonic_quality_−ε1/ε2_at_633_nm": 0.74, "colour_CIELAB": {"L*": 86, "a*": -1, "b*": 8, "C*": 8}, "sunlight_absorbed_by_an_opaque_piece_percent": 31, "daylight_through_a_10_nm_film_percent": 28, "width_of_hyperbolic_range_eV": 0.0, "absorption_of_a_small_sphere_in_water_um2_per_um3": {"400 to 700 nm": 19, "700 to 1350 nm": 4.0}, "mean_interband_ε2_from_800_to_2500_nm": 53}, "ground_state": {"method": "r²SCAN", "program": "dft", "energy_above_hull_meV_per_atom": 53, "magnetic_order": "none"}, "notes_on_the_results": {"notes": ["The free electrons' plasma energy is 3.09 eV (3.7 along a, 2.6 along b and 2.8 along c). The plasmon is given for light polarised along a, where the crystal conducts best. With the transitions between bands, the lowest plasmon lies at 10.55 eV, where that polarisation's ε₁ rises through zero and ε₂, with the free electrons' part, is 0.55.", "For light polarised along a, the ε₂ of the transitions between bands is already over 1 at 0.3 eV, the lowest energy that is looked at, so no onset is given. A clear window, in which it stays under 1 just above the plasmon, is looked for only where the plasmon lies under 5 eV.", "At 633 nm, depending on the polarisation, it reflects 66% along a, 71% along b and 71% along c, a contrast of 5 points.", "The absorption of a small sphere of it in water has no strong, clear peak between 0.5 and 5 eV, but rises to 173 μm² per μm³ by 5 eV. The sphere's plasmon needs ε₁ near −3.5 and a small ε₂.", "The remaining notes are on the crystal's structure and ground state.", "Started from a learned potential's guess instead, DFT relaxes the crystal into another form, with space group Immm and 24.64 Å³ per atom, which is 5 meV per atom lower."]}, "run_times": {"this_property": ["r²SCAN single point with independent-particle optics (14 atoms, 189 k-points, 187 bands, k·p interpolation between the k-points): 3.3 min on 4 vCPUs (AMD EPYC)."]}}